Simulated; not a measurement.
{"formula": "Na2NiGaO4", "space_group": "P2/m", "property": "effective masses", "method": {"name": "r²SCAN+U without spin–orbit coupling or phonons, as the bare bands' conductivity masses, averaged over each edge's carriers at 300 K", "program": "The DFT code and BoltzTraP2 26.3.1", "known_error": "We have no test on magnets, whose masses depend strongly on the functional and the U."}, "notes": ["A carrier's mass is the harmonic mean over directions.", "The distance to the next band is the least at one k-point, among the states within 0.1 eV of the edge.", "A density-of-states mass is that of one band with both spins which would hold as many carriers.", "The moments are held in their order, which a real crystal may have lost at 300 K. Another order, even of nearly the same energy, can halve or double a heavy mass.", "These masses can depend strongly on the U, and with the same U two codes differed by a quarter in one of our tests. Real carriers in such a crystal may hop as small polarons, which are left out.", "Coordinates of k are in the reciprocal axes of the conventional cell.", "The remaining notes are on the crystal's structure and ground state.", "In our tests on oxides, the gap in r²SCAN with a U missed measured ones by 0.5 eV on average, and was about as often too wide as too narrow.", "r²SCAN+U can choose the wrong magnetic order, or give one to a crystal that really has none."], "caution": "Some of these results are doubtful; see the notes after them.", "values": {"electron_mass_mₑ": 1.7, "electron_masses_by_direction_mₑ": {"along b": 1.1, "at 5° from a": 1.8, "at 5° from the normal to the ab plane": 3.4}, "electron_density_of_states_mass_mₑ": 1.8, "effective_density_of_conduction_states_at_300_K_per_cm3": 6.2e+19, "conduction_bottom_at": "near k = (0.5, 0.27, 0)", "distance_to_the_next_conduction_band_of_its_spin_eV": "over 5", "distance_to_the_conduction_bottom_of_the_other_spin_eV": 1.76, "hole_mass_mₑ": 2.2, "hole_masses_by_direction_mₑ": {"along a": 0.99, "along b": 3.3, "normal to the ab plane": 30}, "hole_density_of_states_mass_mₑ": 3.0, "effective_density_of_valence_states_at_300_K_per_cm3": 1.3e+20, "valence_top_at": "Γ", "distance_to_the_next_valence_band_of_its_spin_eV": 0.43, "distance_to_the_valence_top_of_the_other_spin_eV": 0.42}, "structure": {"cell": {"a": 5.266, "b": 2.893, "c": 5.61, "beta": 109.85}, "sites": [["Na", "1a", 0, 0, 0], ["Na", "1e", 0.5, 0.5, 0], ["Ni", "1f", 0, 0.5, 0.5], ["Ga", "1g", 0.5, 0, 0.5], ["O", "2m", 0.2198, 0, 0.6885], ["O", "2n", 0.2801, 0.5, 0.2928]], "relaxed_in": "r²SCAN+U (U = 2.4 eV on Ni)", "starting_structure": "a calculated one from the Alexandria database"}, "ground_state": {"method": "r²SCAN+U", "program": "dft", "energy_above_hull_meV_per_atom": 21, "magnetic_order": "ferromagnetic", "kind_of_order_is_decided_in_this_method": false}, "notes_on_the_results": {"notes": ["Electrons, whose edge lies at a point near k = (0.5, 0.27, 0): 1.15 mₑ along b, 1.77 at 5° from a and 3.40 at 5° from the normal to the ab plane, with a harmonic mean of 1.73. Their density-of-states mass, that of one band with both spins which would hold as many carriers as all their valleys do, is 1.82 mₑ. At the edge's own wavevector, the next band of its spin lies 6.95 eV higher. Among the states within 0.1 eV of the edge, that vertical distance falls to about 6.24 eV. The other spin's edge lies about 1.76 eV higher.", "The gap of these bands, 0.38 eV, is well under HSE06's, 1.92, but HSE06 can overstate the gaps of such compounds, so either may be the nearer.", "The real crystal may be a metal, without these band edges.", "The remaining notes are on the crystal's structure and ground state.", "The magnetic order is undecided, since the lowest states are too close to rank with confidence.", "The gap depends on the order: in r²SCAN+U and on the same k-points, another state, with opposed spins and no net moment, has a gap that is 0.09 eV wider."]}, "run_times": {"this_property": ["r²SCAN+U single point with band energies, 5 runs (8 atoms, 504 k-points, spin-polarised): from 12 s (bands at 320 k-points) to 19 s (bands at 294 k-points) on 16 vCPUs (Intel Xeon), summing to 76 s.", "BoltzTraP2, band interpolation and Boltzmann transport (8 atoms, 3 bands, 695 irreducible k-points): 11 s on 4 vCPUs (AMD EPYC).", "Together these used 21 vCPU-minutes."]}}